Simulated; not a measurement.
{"formula": "C15H18Cl2O3", "space_group": "P-1", "property": "relaxed structure and formation energy", "method": {"name": "r²SCAN+rVV10", "program": "dft", "known_error": "On molecular and organic crystals with hydrogen in our tests, none with a Hubbard U, it put 14 formation energies 0.1 eV per atom below their measured enthalpies, and made volumes 5% too small, on average. Its competing phases and elements may have used any of our builds. Put on one zero, their energies agreed within 0.13 meV per atom in nine of ten, but about one magnetic run in fifty ended in another state."}, "notes": ["The hull is built from a list of measured and predicted phases of these elements, in the same method. Most of those were relaxed by a learned potential and then loosely by DFT, which in a few left the potential's cell as it was.", "The formation energy leaves out zero-point energy, which matters with so much hydrogen.", "The cohesive energy is relative to free atoms, and not to free molecules.", "An organic compound can lie far above the hull and still keep, since its bonds change only over high barriers.", "The groups are judged by their atoms' distances, and leave out bonds to metals.", "A label such as C1 counts that element's sites, in the structure's order.", "The formation energy is relative to graphite, H₂ molecules, O₂ molecules and Cl₂ molecules.", "Our list of phases has no other structure of this formula, so none was compared.", "In a crystal of molecules, the gap in r²SCAN+rVV10 was typically 35 to 45% narrower than by G₀W₀ in our tests."], "structure": {"cell": {"a": 7.178, "b": 8.347, "c": 12.498, "alpha": 74.62, "beta": 87.25, "gamma": 86.22}, "sites": [["C", "2i", -0.0063, 0.1712, 0.2195], ["C", "2i", 0.0415, 0.7232, 0.9875], ["C", "2i", 0.0498, 0.5764, 0.3486], ["C", "2i", 0.0842, 0.1976, 0.5686], ["C", "2i", 0.0905, 0.2388, 0.1073], ["C", "2i", 0.1046, 0.2983, 0.6399], ["C", "2i", 0.221, 0.0777, 0.5563], ["C", "2i", 0.2304, 0.1677, 0.9472], ["C", "2i", 0.2386, 0.12, 0.0733], ["C", "2i", 0.2701, 0.2781, 0.6989], ["C", "2i", 0.3067, 0.3929, 0.7705], ["C", "2i", 0.3616, 0.3045, 0.8909], ["C", "2i", 0.3822, 0.0553, 0.6168], ["C", "2i", 0.4067, 0.1562, 0.6867], ["C", "2i", 0.4603, 0.5053, 0.7121], ["H", "2i", 0.0009, 0.4509, 0.3646], ["H", "2i", 0.0423, 0.7851, 0.4783], ["H", "2i", 0.0597, 0.9504, 0.7746], ["H", "2i", 0.124, 0.7465, 0.7666], ["H", "2i", 0.1125, 0.6079, 0.2645], ["H", "2i", 0.0921, 0.1567, 0.2859], ["H", "2i", 0.1581, 0.5718, 0.4079], ["H", "2i", 0.1492, 0.3581, 0.1044], ["H", "2i", 0.1813, 0.4715, 0.7768], ["H", "2i", 0.2011, 0.0013, 0.5003], ["H", "2i", 0.2005, -0.0084, 0.1078], ["H", "2i", 0.2548, 0.0627, 0.9107], ["H", "2i", 0.3522, 0.3996, 0.9372], ["H", "2i", 0.379, 0.1292, 0.0999], ["H", "2i", 0.3731, 0.7144, 0.0696], ["H", "2i", 0.4148, 0.5668, 0.3033], ["H", "2i", 0.4666, 0.8594, 0.2669], ["H", "2i", 0.4884, 0.9602, 0.6093], ["O", "2i", 0.0368, 0.2304, 0.9248], ["O", "2i", 0.1985, 0.6587, 0.9907], ["O", "2i", 0.4563, 0.7723, 0.1044], ["Cl", "2i", 0.3906, 0.6327, 0.5796], ["Cl", "2i", 0.4677, 0.3616, 0.2078]], "relaxed_in": "r²SCAN+rVV10", "before_relaxation": {"source": "a measured one from the Crystallography Open Database", "space_group": "P-1", "cell": {"a": 7.262, "b": 8.615, "c": 12.97, "alpha": 74.51, "beta": 88.95, "gamma": 86.56}, "sites": [["C", "2i", 0.0215, 0.1629, 0.2058], ["C", "2i", 0.0283, 0.7214, 0.9923], ["C", "2i", 0.0484, 0.5902, 0.3469], ["C", "2i", 0.0911, 0.1899, 0.5792], ["C", "2i", 0.1077, 0.2352, 0.0975], ["C", "2i", 0.1087, 0.2941, 0.6437], ["C", "2i", 0.2303, 0.0803, 0.5682], ["C", "2i", 0.2352, 0.1805, 0.9391], ["C", "2i", 0.2504, 0.1272, 0.0608], ["C", "2i", 0.2749, 0.2842, 0.6986], ["C", "2i", 0.3103, 0.3986, 0.7684], ["C", "2i", 0.3623, 0.3137, 0.8853], ["C", "2i", 0.3908, 0.0699, 0.6229], ["C", "2i", 0.416, 0.171, 0.6882], ["C", "2i", 0.4558, 0.5108, 0.7149], ["H", "2i", 0.0095, 0.4819, 0.3709], ["H", "2i", 0.0187, 0.8054, 0.4576], ["H", "2i", 0.0414, 0.9309, 0.7965], ["H", "2i", 0.0649, 0.759, 0.7768], ["H", "2i", 0.0872, 0.6115, 0.2735], ["H", "2i", 0.1163, 0.133, 0.2593], ["H", "2i", 0.1493, 0.6031, 0.3901], ["H", "2i", 0.1661, 0.3335, 0.1006], ["H", "2i", 0.1961, 0.4646, 0.7697], ["H", "2i", 0.215, 0.0136, 0.5236], ["H", "2i", 0.2236, 0.0146, 0.0883], ["H", "2i", 0.2575, 0.0874, 0.9096], ["H", "2i", 0.3583, 0.3944, 0.9262], ["H", "2i", 0.3728, 0.1423, 0.0837], ["H", "2i", 0.3871, 0.7114, 0.0814], ["H", "2i", 0.4314, 0.5545, 0.2913], ["H", "2i", 0.4737, 0.8363, 0.275], ["H", "2i", 0.4843, 0.9944, 0.6164], ["O", "2i", 0.0435, 0.2438, 0.9204], ["O", "2i", 0.1833, 0.6629, 0.993], ["O", "2i", 0.4568, 0.7619, 0.1076], ["Cl", "2i", 0.3912, 0.6267, 0.5853], ["Cl", "2i", 0.4919, 0.3528, 0.2092]]}}, "values": {"formation_energy_eV_per_atom": -0.256, "energy_above_hull_meV_per_atom": 169, "cohesive_energy_eV_per_atom": 4.7, "band_gap_eV": 4.3, "gap_is_direct": false, "least_direct_gap_eV": 4.33, "density_g_per_cm3": 1.46, "volume_Å3_per_atom": 9.47, "magnetic_order": "none", "covalent_groups_of_non_metals_per_formula_unit": {"C15H18Cl2O3": 1}, "dimensions_of_bonding": 0, "is_polar": false, "nearest_neighbours_Å": {"H–O": 0.98, "C–H": 1.08, "C–O": 1.21, "C–C": 1.39, "C–Cl": 1.79}, "neighbours": {"C1 and C3": "3 H at 1.09 to 1.10 Å and 1 C at 1.50 to 1.52 Å", "C2": "2 O at 1.21 and 1.34 Å (121° apart) and 1 C at 1.51 Å", "C4, C7, C13 and C14": "1 H at 1.08 to 1.09 Å and 2 C at 1.39 to 1.40 Å (C–C–C 120 to 122°)", "C5 and C11": "1 H at 1.09 to 1.10 Å and 3 C at 1.51 to 1.55 Å", "C6 and C10": "3 C at 1.40 to 1.52 Å", "C8 and C12": "1 H at 1.09 to 1.10 Å, 1 O at 1.41 to 1.47 Å and 2 C at 1.52 to 1.55 Å", "C9": "2 H at 1.09 Å (107° apart) and 2 C at 1.52 and 1.53 Å (C–C–C 103°)", "C15": "1 H at 1.08 Å, 1 C at 1.52 Å and 2 Cl at 1.79 Å", "H1, H2, H3, H4, H5, H6, H7, H8, H9, H10, H11, H12, H13, H14, H16, H17 and H18": "1 C at 1.08 to 1.10 Å", "H15": "1 O at 0.98 Å, facing 1 O at 1.79 Å (O–H···O 166°)", "O1": "2 C at 1.34 and 1.47 Å (110° apart)", "O2": "1 C at 1.21 Å", "O3": "1 H at 0.98 Å and 1 C at 1.41 Å", "Cl1 and Cl2": "1 C at 1.79 Å"}, "lowest_mixture_of_other_formulas": [{"formula": "CH4", "space_group": "I-43m", "share_of_atoms": 0.329, "formation_energy_eV_per_atom": -0.258, "structure_is_from": "the Materials Project"}, {"formula": "C", "share_of_atoms": 0.329}, {"formula": "(H3O)Cl", "space_group": "R3m", "share_of_atoms": 0.197, "formation_energy_eV_per_atom": -0.969, "structure_is_from": "the Materials Project"}, {"formula": "(H3O)Cl·2H2O", "space_group": "Cc", "share_of_atoms": 0.145, "formation_energy_eV_per_atom": -1.036, "structure_is_from": "the Materials Project"}], "energy_above_that_mixture_meV_per_atom": 169}, "measured": ["Measured at 295 K: a = 7.262 Å, b = 8.615 Å, c = 12.970 Å, α = 74.51°, β = 88.95° and γ = 86.56° (Gao et al., Journal of the American Chemical Society, 2010; COD 4101659). The relaxed volume is 7.8% smaller. In the measured cell, the relaxed fractional coordinates put every atom but H within 0.29 Å of its measured place, and every H within 0.48 Å. A measured place of H is often rough, above all where it was found with X-rays, which hardly see H and put it too near the atom that it is bonded to."], "notes_on_the_results": {"notes": ["DFT reaches this structure both by itself and after a learned potential has taken the relaxation's first steps. No distortion of lower symmetry was looked for, except any that an order of spins or orbitals brings, so the crystal may be unstable against one.", "Its volume ends 8% smaller than in the measured structure from which it began. The calculation leaves out thermal and zero-point expansion.", "The strongest bonds, judged by their lengths, form separate C₁₅H₁₈O₃Cl₂ groups, and the shortest contact between those is H–O at 1.79 Å. Between atoms other than H it is O–O at 2.75 Å.", "No moments survive from a start with parallel spins.", "The band gap is indirect, from the zone-boundary point k = (0, 0.5, 0) to the zone-boundary point k = (0.5, 0.5, 0.5). The least direct gap lies at a point near k = (−0.35, 0.38, 0.12). Here k is in the reciprocal axes of the conventional cell."]}, "run_times": {"relaxation_and_ground_state": ["The learned potential PET-MAD, first guess at the structure, which DFT may not use (76 atoms): 52 s on 4 vCPUs (Intel Xeon).", "r²SCAN+rVV10 single point, 2 runs (76 atoms, 18 k-points, spin-polarised): 14 s each on 16 vCPUs (AMD EPYC).", "r²SCAN+rVV10 relaxation, 3 runs (76 atoms): from 25 s (12 k-points, 14 steps) to 2.1 min (18 k-points, 16 steps) on 16 vCPUs, summing to 3.4 min.", "r²SCAN+rVV10 single point with band energies, 3 runs (76 atoms, 18 k-points): from 10 s (bands at 15 k-points) to 77 s (bands at 94 k-points) on 16 vCPUs, summing to 1.8 min.", "Together these used 94 vCPU-minutes."]}}